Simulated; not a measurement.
{"formula": "KCoTiS3", "space_group": "P2_1/m", "property": "magnetic ordering temperature, exchange couplings and magnons", "method": {"name": "r²SCAN fit to collinear orders' energies, with a classical Monte Carlo", "program": "The DFT code and UppASD 6.0.2", "known_error": "On insulators in our tests, it came within a quarter of the measured ordering temperature for 8 of 17, and was mostly too high."}, "notes": ["These values belong to the calculated collinear order, which may well not be the real one, and another order would have others.", "The couplings are from the energies of collinear orders, with the relaxed crystal held. 12 runs were made, in cells of up to 24 atoms. The k-meshes have 36 to 72 points.", "The model leaves out anisotropy, which can hold a collinear order against a small gain.", "The Curie–Weiss temperature is much rougher than an ordering temperature, and can have the wrong sign where couplings compete.", "A coupling's neighbours are the number of such pairs that an atom of its first site has, on average.", "With the same couplings, quantum spins S would have mean-field and Curie–Weiss temperatures (S + 1)/S times as large as these classical ones.", "The remaining notes are on the crystal's structure and ground state.", "r²SCAN's large moments can open a gap in a chalcogenide or pnictide of Fe, Co or Ni that is really a metal, as FeSe is, though a real gap may also be over twice as wide.", "r²SCAN can choose the wrong magnetic order, or give one to a crystal that really has none."], "caution": "Some of these results are doubtful; see the notes after them.", "values": {"neel_temperature_K": null, "mean_field_temperature_K": null, "curie_weiss_temperature_K": -243, "model_keeps_the_order": false, "magnon_bandwidth_meV": null, "mean_spins_with_what_they_induce_μB": {"Co": 2.0}, "chief_couplings": [{"pair": "Co–Co", "distance_Å": 2.62, "neighbours": 2, "spins": "opposed", "J_meV": -25.5}, {"pair": "Co–Co", "distance_Å": 3.57, "neighbours": 2, "spins": "parallel", "J_meV": -9.6}, {"pair": "Co–Co", "distance_Å": 7.96, "neighbours": 2, "spins": "opposed", "J_meV": 3.8}]}, "structure": {"cell": {"a": 8.294, "b": 3.568, "c": 9.106, "beta": 113.16}, "sites": [["K", "2e", 0.2325, 0.25, 0.2504], ["Co", "2e", 0.0788, 0.25, 0.61], ["Ti", "2e", 0.6876, 0.25, 0.16], ["S", "2e", 0.1213, 0.25, 0.867], ["S", "2e", 0.528, 0.25, 0.8606], ["S", "2e", 0.7802, 0.25, 0.4473]], "relaxed_in": "r²SCAN", "starting_structure": "a calculated one from the Alexandria database"}, "ground_state": {"method": "r²SCAN", "program": "dft", "energy_above_hull_meV_per_atom": 0, "magnetic_order": "antiferromagnetic"}, "notes_on_the_results": {"notes": ["Those differ slightly, which adds to the error of any difference between the runs, and can by itself fail a check.", "They are fitted to E = −Σ J e·e over pairs of unit vectors, so a positive J favours parallel spins. There are 4 couplings, out to 8.0 Å, which take in those of longer bonds. Of the couplings, 1 is too small to tell from none, and taken as none. The fit has no separate term for 2 bonds within that reach, the shortest at 5.68 Å, so their couplings are either missing or taken in by others. The model lacks a coupling between spins two steps apart along a row of neighbours, at 7.1 Å, which no order in a merely doubled cell can show. The fit misses the energies by 3.2 meV per spin, where those energies span 58 meV per spin. So large a misfit could hide weak couplings that matter, so the results are rough.", "All of one atom's couplings add up to: Co +24.2 meV. In such a sum each counts as positive where it favours this order. In the model, parallel spins lie 43 meV per spin above this order, with the structure held.", "Cooled in UppASD, the model ends in a spiral or canted state, 8.7 meV per spin below this order. That gain is 41.9% of the cooled state's energy. In that state the Co–Co pairs at 3.57 Å that are parallel in this order have a mean cosine of +0.17, and the Co–Co pairs at 7.96 Å that are opposed in this order have a mean cosine of +0.76.", "In a classical Monte Carlo (UppASD) the cooled state orders at 27 K, against 161 K in mean field. Since that state isn't the collinear order that was calculated, neither of its temperatures is given as a value. In one direction its order has next to no stiffness, since its layers or chains are hardly coupled or since couplings cancel, and a lone layer or chain of such spins never quite orders. So the Monte Carlo's figure is only an estimate: the temperature at which the order spreads across the finite sample that was simulated, or across one of its layers. Whether and where the real crystal orders would depend on its anisotropy and on quantum fluctuations, which are left out.", "The remaining notes are on the crystal's structure and ground state.", "Against the structure on which the magnetic orders were first compared, the lowest one's relaxation shifts atoms by up to 0.09 Å."]}, "run_times": {"this_property": ["r²SCAN single point (12 atoms, 72 k-points, spin-polarised): 72 s on 4 vCPUs (Intel Xeon).", "r²SCAN single point, 6 runs (24 atoms, spin-polarised): from 11 s to 32 s (both of those: 36 k-points) on 16 vCPUs (Intel Xeon), summing to 2.2 min.", "r²SCAN single point, 4 runs (24 atoms, spin-polarised): from 52 s to 4.7 min (both of those: 42 k-points) on 16 vCPUs (Intel Xeon), summing to 11 min.", "r²SCAN single point (12 atoms, 72 k-points, spin-polarised): 9.7 min on 4 vCPUs (Intel Xeon).", "UppASD, classical Heisenberg Monte Carlo temperature scan with the model's ground state (2 spins and 6 couplings per cell, supercells of some thousands of spins): 94 s on 16 vCPUs (AMD EPYC).", "Together these used 4.7 vCPU-hours."]}}